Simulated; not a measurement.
{"formula": "TlIn2UTe4", "space_group": "P2/m", "property": "band gap", "method": {"name": "HSE06, without phonons or spin–orbit coupling", "program": "dft", "known_error": "In our tests HSE06 left no gap in two magnets that are measured to have one of about 1 eV or more."}, "notes": ["The calculation keeps the crystal's symmetry, so it could miss a gap that needs orbitals or charges to order, or atoms to pair.", "The remaining notes are on the crystal's structure and ground state.", "A partly filled 5f shell has several states in r²SCAN, and a calculation can end in one that is up to 0.1 eV per atom above the lowest, with another gap and another ranking of the magnetic orders. In our tests, r²SCAN's volumes for metals with moments on uranium ran from 4% too small to 7% too large.", "DFT can miss strong correlation in the 5f bands of uranium, so the real states at the Fermi level may be quite different.", "r²SCAN+rVV10 can give a metal moments that are too large, or that the real one lacks, and can choose the wrong order."], "caution": "The crystal's structure or ground state is in some doubt; see the notes after the results.", "values": {"band_gap_eV": 0.0}, "structure": {"cell": {"a": 7.888, "b": 4.302, "c": 8.344, "beta": 107.86}, "sites": [["Tl", "1a", 0, 0, 0], ["In", "1e", 0.5, 0.5, 0], ["In", "1g", 0.5, 0, 0.5], ["U", "1f", 0, 0.5, 0.5], ["Te", "2m", 0.2423, 0, 0.7261], ["Te", "2n", 0.2699, 0.5, 0.2872]], "relaxed_in": "r²SCAN+rVV10", "starting_structure": "a calculated one from the Alexandria database"}, "ground_state": {"method": "r²SCAN+rVV10", "program": "dft", "energy_above_hull_meV_per_atom": 89, "band_gap_eV": 0.0, "band_gap_with_spin_orbit_eV": 0.0, "magnetic_order": "antiferromagnetic"}, "notes_on_the_results": {"notes": ["The remaining notes are on the crystal's structure and ground state.", "The ground state's moments on uranium are the spins alone, without the orbital moments that spin–orbit coupling brings. The real moments on uranium, and their order, may be quite different, and in many such metals they vanish.", "Spin–orbit coupling takes the ground state's density of states at the Fermi level from 0.34 to 0.59 per eV per atom. So large a change may come from a sharp peak, and is then unreliable."]}, "run_times": {"this_property": ["HSE06 single point with band energies, 2 runs (16 atoms, 30 k-points, bands at 12 k-points, spin-polarised): 15 to 45 min each on 32 vCPUs.", "PBEsol+U single point, 3 runs (16 atoms, 6 k-points, spin-polarised): 34 s to 5.8 min each on 4 vCPUs (Intel Xeon), summing to 7.2 min.", "PBEsol+U search for the lowest filling of the orbitals (16 atoms, 6 k-points, spin-polarised, light settings): 12 min on 4 vCPUs (Intel Xeon).", "Together these used 34 vCPU-hours."]}}